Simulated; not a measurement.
{"step": "SiI2N(C(CH3)(NCH3))(CH3)* → SiIN(C(CH3)(NCH3))(CH3)* + I*", "face": "CoSi₂(110)", "about": "Part of a network of reactions for the thermal atomic layer deposition of CoSi2 on itself. The slab was cut from the crystal at rev-vdW-DF2's lattice (a = 5.349 Å), and is 7.6 Å thick, with its lowest 60% of atoms held and Co and Si outermost. In rev-vdW-DF2 its surface energy is 16% above that of the lowest face that was tried, (111), at chemical potentials midway between those of the film's equilibria with its two neighbouring solids. In rev-vdW-DF2's tests of this slab with Cl, CO and an adatom, a finer k-mesh than the energies' moved an energy of adsorption by up to 0.03 eV (1.8%), a wider cell (where the site was the same) by 0.02 eV (1.3%), and more held layers by 0.03 eV (1.8%), where the percentages are of those energies' mean size.", "method": "Plane-wave PAW DFT in our DFT code. rev-vdW-DF2 made the structures and vibrations, from starts that learned potentials proposed, and r²SCAN+rVV10, optB88-vdW and RPBE are single points on those structures. optB88-vdW is close kin to rev-vdW-DF2, so their agreement shows little, and RPBE has no dispersion, so it binds large fragments too weakly. A star marks what is adsorbed. Each fragment is alone in its cell on a clean face, where a film that grows is crowded and rough. Energies are electronic, with no zero-point energy unless they say so. The slab is Co30Si60, with its lowest 54 atoms held, in a cell of 1.21 nm² by 25 Å, with a dipole correction. Its k-mesh is 2×2 shifted for structures and 3×3 shifted for energies, which are extrapolated from a Gaussian smearing of 0.2 eV. Each energy had a search for lower electronic states. rev-vdW-DF2's also tested for a magnet, and the other methods have spin only where it found one. Wavenumbers are with the slab held still, so by the reduced mass the stretch of a bond to one of its atoms is too low, by up to about half where that atom is much the lighter. Reactants and products are each at their lowest found, and apart, from runs that aren't among those timed here. Atoms count as bonded within 1.22 times the sum of their covalent radii plus 0.1 Å, and hollows of different stacking aren't told apart.", "search": "The learned potential PET-MAD began 18 scans and 40 guesses with the bonds half made, and refined the lowest, which it also tried at 24 other places. Another learned potential climbed from 32 copies of the lowest tops. DFT tried 4 of the lowest paths, and a lower one may exist. Moves between sites and conformers are taken to be faster than the step. One calculator jumped between all these structures, which is the likely cause of any warning on its trajectory's energy.", "known_errors": ["Against 15 barriers of small molecules on Ru, Rh, Ir and NiAl, derived from measurements (three are those of functionals that match molecular beams, one of them RPBE), the mean absolute error was 0.41 eV (46% of the mean size) in rev-vdW-DF2, 0.50 (55%) in r²SCAN+rVV10, 0.35 (39%) in optB88-vdW and 0.16 (18%) in RPBE. On average rev-vdW-DF2 put the 7 from the gas 0.56 eV (77%) too low, the 5 splittings on the surface 0.29 eV (31%) too low and the 3 recombinations 0.28 eV (22%) too high. In rev-vdW-DF2, 29 differences between them of over 0.2 eV (0.87 on average) were 58% off, and 86% had the right sign. So rev-vdW-DF2 missed our pass mark (0.2 eV and 25%, with differences under 50% off and 85% right in sign). RPBE met it. Trends between faces are barely tested. No measured case had a halogen, a precursor or a large ligand, or was on Mo or a silicide.", "A random 162 steps were searched again on PET-MAD alone, about three times as hard and from another seed. In rev-vdW-DF2 its top was over 0.1 eV lower (about 14% of a typical barrier) in 24, and that much higher in 11. Only 10 of the lower ones were converged saddles that lead to the products, and those were at most 0.5 eV lower.", "As a test of the program alone, VASP made r²SCAN+rVV10 single points on the same structures for 1099 steps of smaller fragments without spin. Its barriers differed from our DFT code's by a mean 0.004 eV (0.6% of their mean size), and by at most 0.03."], "outcome": "The top is a saddle that was converged on DFT's forces, with a negative curvature along its mode. DFT relaxations from its two sides gave the structures before and after it. Those could stop at 0.05 eV/Å, so either may be a shelf and no true minimum.", "top_above_the_reactants_eV": {"rev-vdW-DF2": 0.24, "r²SCAN+rVV10": 0.15, "optB88-vdW": 0.28, "RPBE": 0.36, "range": "0.21 eV, 82% of their mean size (0.13 eV without RPBE)"}, "reaction_energy_eV": {"rev-vdW-DF2": -0.16, "r²SCAN+rVV10": -0.36, "optB88-vdW": -0.13, "RPBE": -0.04, "range": "0.32 eV, 186% of their mean size (0.23 eV without RPBE)", "signs": "agree"}, "rates": {"about": "By transition-state theory, at kT/h over the highest in free energy of the top and the two sides, with no tunnelling, diffusion or count of equivalent paths. Where two fragments meet, a constant is per site, and is to be multiplied by both coverages. The adsorbate's atoms vibrate harmonically on a rigid slab, with imaginary modes and those under 50 cm⁻¹ raised to that, which understates the entropy of what is loosely bound.", "°C": [200, 300, 400], "forward": {"rev-vdW-DF2_zero_point_change_to_the_top_eV": -0.01, "rev-vdW-DF2_prefactor_over_the_top_at_300_°C_per_s": "2.5e+12", "log10_rate_constant_per_s": {"rev-vdW-DF2": [9.9, 10.3, 10.7], "r²SCAN+rVV10": [10.9, 11.1, 11.3], "optB88-vdW": [9.4, 10.0, 10.3], "RPBE": [8.6, 9.3, 9.8], "range": [2.3, 1.8, 1.5], "range_without_RPBE": [1.5, 1.1, 1.0]}}, "backward": {"rev-vdW-DF2_zero_point_change_to_the_top_eV": 0.02, "rev-vdW-DF2_prefactor_over_the_top_at_300_°C_per_s": "6.4e+12", "log10_rate_constant_per_s": {"rev-vdW-DF2": [8.3, 9.1, 9.7], "r²SCAN+rVV10": [7.2, 8.2, 8.9], "optB88-vdW": [8.2, 9.0, 9.6], "RPBE": [8.4, 9.2, 9.7], "range": [1.2, 1.0, 0.8], "range_without_RPBE": [1.1, 0.9, 0.8]}}}, "in_rev-vdW-DF2": {"apart": {"SiI2N(C(CH3)(NCH3))(CH3)*": "N to 1 Si; Si to 1 Co and 1 Si; I to 1 Co", "SiIN(C(CH3)(NCH3))(CH3)*": "N to 1 Si; C to 1 Si; Si to 1 Co and 1 Si", "I*": "I to 1 Co and 1 Si"}, "along_the_path": {"before": {"eV_against_the_top_on_the_structures_mesh": -0.23, "parting_Si16–I17_Å": 2.75, "bonded": "N to 1 Si; Si to 1 Co and 1 Si; I to 1 Co"}, "top": {"eV_against_the_top_on_the_structures_mesh": 0.0, "parting_Si16–I17_Å": 3.4, "bonded": "N to 1 Si; Si to 1 Co and 2 Si; I to 1 Co"}, "after": {"eV_against_the_top_on_the_structures_mesh": -0.19, "parting_Si16–I17_Å": 3.94, "bonded": "N to 1 Si; Si to 1 Co and 2 Si; I to 1 Co and 1 Si"}}, "at_the_top": {"bonds_to_the_slab_Å": {"N5–Si(s)": [1.93], "Si16–Co(s)": [2.14], "Si16–Si(s)": [2.53, 2.88], "I17–Co(s)": [2.59]}, "own_bonds_Å": {"C1–N5": 1.47, "N5–C6": 1.35, "C6–C7": 1.5, "C6–N11": 1.34, "N11–C12": 1.47, "N11–Si16": 1.82, "Si16–I18": 2.53}, "bader_charge_e": -0.41, "bader_charges_e": {"C1": 0.31, "N5": -1.36, "C6": 1.01, "C7": 0.01, "N11": -1.44, "C12": 0.31, "Si16": 1.21, "I17": -0.33, "I18": -0.45}, "work_function_eV": {"clean": 5.09, "with_it": 4.31}, "d_band_centre_of_the_bonded_atoms_when_clean_eV": -1.17, "largest_move_of_a_slab_atom_Å": 0.28, "wavenumbers_cm-1": "28i 30 32 40 57 66 99 108 110 140 157 178 182 209 237 251 272 299 326 395 398 465 519 549 650 831 958 996 1024 1077 1087 1106 1137 1160 1344 1358 1381 1399 1401 1413 1426 1437 1447 1454 1497 2884 2930 2941 2944 2994 3001 3016 3031 3063", "structure_Å": "C1 0.00 0.00 2.54; H2 0.48 0.94 2.20; H3 -1.05 0.02 2.22; H4 0.02 -0.04 3.64; N5 0.63 -1.20 1.97; C6 1.68 -1.70 2.65; C7 2.50 -0.84 3.56; H8 2.21 -1.02 4.61; H9 3.56 -1.09 3.47; H10 2.38 0.22 3.33; N11 1.95 -3.00 2.53; C12 3.09 -3.59 3.24; H13 2.98 -3.48 4.33; H14 4.03 -3.13 2.91; H15 3.14 -4.66 2.99; Si16 0.58 -4.05 1.92; I17 1.55 -7.25 2.50; I18 -0.71 -4.20 4.09; Si(s) 0.08 -1.78 0.22; Co(s) -0.43 -4.02 0.03; Si(s) 1.47 -5.37 -0.04; Co(s) 0.81 -7.58 0.04"}}, "run_times": ["a search for a fragment's poses with the learned potential PET-MAD (108 atoms): 970 s on 16 vCPUs (AMD EPYC).", "a search for a step's saddles with the learned potential PET-MAD (108 atoms): 725 s on 16 vCPUs (AMD EPYC).", "rev-vdW-DF2 search for a saddle and its ends in our DFT code, with the learned potential PET-MAD choosing the steps, 2 runs (108 atoms): 431 to 745 s each on 16 vCPUs (AMD EPYC, Intel Xeon).", "rev-vdW-DF2 relaxation of a slab in our DFT code (90 atoms): 25 s on 16 vCPUs (AMD EPYC).", "rev-vdW-DF2 single point on a slab in our DFT code, with a search for lower electronic states, 3 runs (90 to 108 atoms): 59 to 550 s each on 16 vCPUs (AMD EPYC, Intel Xeon).", "r²SCAN+rVV10 single point on a slab in our DFT code, with a search for lower electronic states, 2 runs (90 to 108 atoms): 132 to 155 s each on 16 vCPUs (AMD EPYC, Intel Xeon).", "optB88-vdW single point on a slab in our DFT code, with a search for lower electronic states, 2 runs (90 to 108 atoms): 65 to 154 s each on 16 vCPUs (AMD EPYC, Intel Xeon).", "RPBE single point on a slab in our DFT code, with a search for lower electronic states, 2 runs (90 to 108 atoms): 38 to 42 s each on 16 vCPUs (AMD EPYC).", "searches for saddles and their ends with a learned potential, and not DFT (108 atoms): 22 s on one shared H100.", "rev-vdW-DF2 force constants of an adsorbate by finite differences in our DFT code, 3 runs (108 atoms): 461 to 1,300 s each on 16 vCPUs (AMD EPYC, Intel Xeon)."]}